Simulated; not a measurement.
{"formula": "Pb0.933Ge0.067Se", "space_group": "Fm-3m", "property": "random alloy", "of": {"alloy": "Pb1-xGexSe", "x": 0.067}, "method": {"name": "r²SCAN+rVV10 on a special quasirandom cell of 90 atoms, at 0 K and without the entropy of mixing; the gap is HSE06's without spin–orbit coupling, self-consistent on one k-point, plus what a dense mesh adds in the end members, and with degenerate band edges averaged", "program": "The DFT code, and icet 4.0 for the arrangement", "known_error": "In our tests on 56 compounds of Tl, Pb or Bi, HSE06 without spin–orbit coupling missed the measured gap by 0.5 eV on average, and was usually too wide."}, "notes": ["In our tests two codes' mixing energies differed by up to 1.3 meV per atom, which here would be 0.04 eV in the interaction parameter.", "The cell holds only 3 Ge atoms, so it is a rough stand-in for a random alloy.", "The distances are means over each shared site's 6 nearest atoms.", "The formation energy is relative to fcc Pb, diamond Ge and trigonal Se."], "caution": "Some of these results are doubtful; see the notes after them.", "structure": {"cell": {"a": 6.122}, "sites": [[{"Pb": 0.933, "Ge": 0.067}, "4a", 0, 0, 0], ["Se", "4b", 0.5, 0.5, 0.5]], "relaxed_in": "r²SCAN+rVV10", "starting_structure": "one between the relaxed PbSe and GeSe, both begun in the structure of PbSe, which is a measured one from the Crystallography Open Database"}, "values": {"band_gap_eV": 0.82, "band_gap_with_spin_orbit_eV": null, "gap_type": "direct", "valence_top_at": "L", "conduction_bottom_at": "L", "bowing_at_this_x_eV": null, "end_members_gaps_in_this_structure_eV": {"PbSe": 0.72}, "mixing_energy_meV_per_atom": 6.8, "interaction_parameter_eV_per_shared_site": 0.22, "formation_energy_eV_per_atom": -0.629, "density_g_per_cm3": 8.02, "volume_Å3_per_atom": 28.68, "volume_above_vegards_law_percent": 0.9, "mean_nearest_neighbour_distances_Å": {"Pb–Se": 3.07, "Ge–Se": 2.97}}, "ground_state": {"method": "r²SCAN+rVV10", "program": "dft", "energy_above_hull_meV_per_atom": 12}, "notes_on_the_results": {"notes": ["The gap with spin–orbit coupling has no value, since the coupling may have inverted r²SCAN+rVV10's bands, whose gap is 0.65 eV without it. Taken as it stands, the coupling's change of −0.43 eV would give 0.39 eV.", "The bowing has no value, since GeSe has no gap in this structure.", "By a learned potential, GeSe would distort in this structure and gain 25 meV per atom. Its energy and volume leave that out, while the alloy's cell was free to distort, so the mixing energy may be too low, and the departure from Vegard's law may be the distortion's.", "Among measured and predicted phases the hull is of PbSe (Fm-3m), Pb2Ge2Se5 (P2_1/c) and Ge, and lies 5 meV per atom below the end members in this structure, from which the mixing energy is taken.", "The structure is the supercell's average, in PbSe's symmetry, and the atoms lie up to 0.36 Å from its sites. A learned potential took the relaxation's first steps, and DFT finished it."]}, "run_times": {"this_property": ["r²SCAN+rVV10 single point, 4 runs (2 atoms): from 3 s (6×6×6 k-mesh, spin-polarised) to 8 s (360 k-points) on 4 vCPUs (AMD EPYC), summing to 17 s.", "r²SCAN+rVV10 relaxation (2 atoms, 7×7×7 k-mesh, 4 steps): 10 s on 4 vCPUs (AMD EPYC 7R43).", "r²SCAN+rVV10 single point with band energies, 2 runs (2 atoms, 7×7×7 k-mesh): 3 s (bands at 73 k-points) and 3 s (bands at 3 k-points) on 4 vCPUs (Intel Xeon 6975P-C).", "r²SCAN+rVV10+SOC single point with band energies (2 atoms, 6×6×6 k-mesh, bands at 6 k-points): 4 s on 4 vCPUs (AMD EPYC 9R45).", "r²SCAN+rVV10+SOC single point with density of states (2 atoms, 13×13×13 k-mesh): 9 s on 4 vCPUs (AMD EPYC).", "The learned potential PET-MAD, first guess at the structure, which DFT may not use (2 atoms): 14 s on 4 vCPUs (Intel Xeon).", "r²SCAN+rVV10 single point, 3 runs (2 atoms): from 4 s (1,024 k-points) to 7 s (360 k-points) on 4 vCPUs (AMD EPYC), summing to 17 s.", "r²SCAN+rVV10 relaxation, 2 runs (2 atoms, 4 steps): 10 s (2,000 k-points) and 11 s (17×17×17 k-mesh) on 4 vCPUs (AMD EPYC).", "r²SCAN+rVV10 relaxation (90 atoms, 2×2×2 k-mesh, 9 steps): 5.0 min on 16 vCPUs (AMD EPYC).", "r²SCAN+rVV10 single point with band energies, 7 runs (2 atoms): from 5 s (8×8×8 k-mesh, bands at 110 k-points) to 7 s (8×8×8 k-mesh, bands at 519 k-points) on 4 vCPUs (AMD EPYC), summing to 39 s.", "r²SCAN+rVV10 single point with band energies (90 atoms, 1 k-point, bands at 4 k-points): 46 s on 16 vCPUs (AMD EPYC).", "The learned potential PET-MAD, relaxations of the shaken end members, with the choice of their supercell (90 atoms): 2.1 min on 4 vCPUs (AMD EPYC).", "HSE06 single point with band energies, 3 runs (2 atoms, bands at 2 k-points): from 7 s (6×6×6 k-mesh) to 10 s (45 k-points) on 16 vCPUs (AMD EPYC), summing to 25 s.", "icet and the learned potential PET-MAD, search for a special quasirandom structure, and its relaxation to start DFT from (90 atoms): 62 s on 4 vCPUs (Intel Xeon).", "r²SCAN+rVV10+SOC single point with band energies (2 atoms, 45 k-points, bands at 2 k-points): 9 s on 4 vCPUs (AMD EPYC).", "r²SCAN+rVV10+SOC single point with band energies (90 atoms, 1 k-point, bands at 1 k-point): 2.6 min on 16 vCPUs (AMD EPYC).", "HSE06 single point with unfolded bands (90 atoms, 1 k-point, bands at 1 k-point): 29 min on 32 vCPUs (AMD EPYC).", "Together these used 18 vCPU-hours.", "Of these, the runs added for a random alloy's supercell (methods run: r²SCAN+rVV10, a learned potential, HSE06, r²SCAN+rVV10+SOC) used 18 vCPU-hours.", "A calculation may also rest on runs that weren't added for it.", "Its runs, timed or not, include those on its pure end members."]}}